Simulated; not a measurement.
{"formula": "Ni4Sn3Sb9", "space_group": "Cm", "property": "Bader charges", "method": {"name": "r²SCAN, with Bader's analysis of the density", "program": "our DFT code", "known_error": "In our tests on over 100 crystals, our DFT code's and VASP's mean charges of an element differed by 0.01 e in the median, and by about 0.3 e at most, in perchlorates, where our DFT code's match a calculation with all the electrons."}, "notes": ["Sites are numbered by element in the order of the structure's list, and are given only where an element's atoms differ by 0.05 e or more.", "A Bader charge is not an oxidation state: in a salt it's usually smaller, and in an alloy it also counts how the atoms share the space.", "Our own script averages the atoms' charges, and gives any maximum of the density on a bond between two like atoms of a non-metal or metalloid to those atoms.", "Electrons between the atoms, as in an electride, count as an atom's unless the density has a maximum there.", "The values leave out spin–orbit coupling.", "The remaining notes are on the crystal's structure and ground state.", "r²SCAN puts grey tin, the reference for Sn, about 0.1 eV per atom too far below white tin, the metal (against the real difference in Mehl et al., arXiv:2010.07168). So a metal's formation energy can be about 0.1 eV too high for each Sn atom, as our fit to measured intermetallics also finds, with a wide scatter. That changes its energy above the hull only where elemental Sn is a competing phase."], "structure": {"cell": {"a": 12.875, "b": 9.233, "c": 9.091, "beta": 134.96}, "sites": [["Ni", "4b", 0, 0.2469, 0], ["Ni", "4b", 0.0024, 0.2503, 0.5054], ["Sn", "2a", 0.5858, 0, 0.1772], ["Sn", "2a", 0.5839, 0, 0.4915], ["Sn", "2a", 0.9148, 0, 0.5074], ["Sb", "2a", 0.9115, 0, 0.8187], ["Sb", "4b", 0.0938, 0.3369, 0.8455], ["Sb", "4b", 0.2505, 0.1582, 0.6695], ["Sb", "4b", 0.252, 0.1594, 0.3381], ["Sb", "4b", 0.4115, 0.3355, 0.1646]], "relaxed_in": "r²SCAN", "starting_structure": "a calculated one from the Materials Project"}, "values": {"mean_charges_e": {"Ni": -0.35, "Sn": 0.25, "Sb": 0.07}, "charges_of_unlike_sites_e": {"Ni1": -0.32, "Ni2": -0.38, "Sn1": 0.2, "Sn2": 0.28, "Sn3": 0.27, "Sb1": -0.13, "Sb2": 0.1, "Sb3": 0.1, "Sb4": 0.09, "Sb5": 0.1}, "mean_basin_volumes_Å3": {"Ni": 14.6, "Sn": 25.6, "Sb": 27.3}}, "ground_state": {"method": "r²SCAN", "program": "our DFT code", "energy_above_hull_meV_per_atom": 18, "magnetic_order": "none"}, "run_times": {"this_property": ["Our DFT code, r²SCAN single point with Bader charges (16 atoms, 256 k-points): 28 s on 16 vCPUs (AMD EPYC)."]}}